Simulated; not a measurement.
{"formula": "KPbPaS4", "space_group": "Imma", "property": "effective masses", "method": {"name": "r²SCAN+rVV10 without spin–orbit coupling or phonons, as the bare bands' conductivity masses, averaged over each edge's carriers at 300 K", "program": "The DFT code and BoltzTraP2 26.3.1"}, "notes": ["A carrier's mass is the harmonic mean over directions.", "The distance to the next band is the least at one k-point, among the states within 0.1 eV of the edge.", "Values are capped at 50 mₑ. A heavier mass is only rough, and the interpolation's noise can make it far too light.", "In reality an actinide's 5f bands are much changed by spin–orbit coupling and by correlation, which are left out, so the figures for any edge that is made of them are only a rough guide.", "Coordinates of k are in the reciprocal axes of the conventional cell.", "The remaining notes are on the crystal's structure and ground state.", "Few compounds of Pa have been made, so a missing competing phase is likelier than usual.", "Without spin–orbit coupling, the gap in r²SCAN+rVV10 of a compound of Pb, Bi or Po can be far wider than the real one, as it is in PbTe and Bi₂Te₃.", "With spin–orbit coupling a gap in r²SCAN+rVV10 is usually too narrow, so it needn't be nearer the real one than the gap without."], "caution": "Some of these results are doubtful; see the notes after them.", "structure": {"cell": {"a": 8.271, "b": 8.551, "c": 12.255}, "sites": [["K", "4e", 0, 0.25, 0.6254], ["Pb", "4a", 0, 0, 0], ["Pa", "4c", 0.25, 0.25, 0.25], ["S", "8h", 0, 0.0468, 0.2414], ["S", "8i", 0.2376, 0.25, 0.0403]], "relaxed_in": "r²SCAN+rVV10", "starting_structure": "a calculated one from the Alexandria database"}, "values": {"electron_mass_mₑ": 7.4, "electron_masses_by_direction_mₑ": {"along a": 2.8, "along b": 41, "along c": "over 50"}, "electron_density_of_states_mass_mₑ": 8.1, "effective_density_of_conduction_states_at_300_K_per_cm3": 5.8e+20, "conduction_bottom_at": "Γ", "distance_to_the_next_conduction_band_eV": 0.04, "hole_mass_mₑ": 1.2, "hole_masses_by_direction_mₑ": {"along c": 0.92, "along b": 1.1, "along a": 1.9}, "hole_density_of_states_mass_mₑ": 3.2, "effective_density_of_valence_states_at_300_K_per_cm3": 1.4e+20, "valence_top_at": "zone-boundary point k = (0, 0.5, 0.5)", "distance_to_the_next_valence_band_eV": 0.02}, "ground_state": {"method": "r²SCAN+rVV10", "program": "dft", "energy_above_hull_meV_per_atom": 51, "magnetic_order": "none"}, "notes_on_the_results": {"notes": ["Electrons, whose edge lies at Γ: 2.75 mₑ along a, 41.4 along b and 51 along c, with a harmonic mean of 7.36. Their density-of-states mass, with all bands and valleys, is 8.13 mₑ. At the edge's own wavevector, the next band lies 0.09 eV higher. Among the states within 0.1 eV of the edge, that vertical distance falls to about 0.04 eV.", "HSE06 puts the valence top at zone-boundary point k = (0, 0, 1), so the holes' masses may differ from these."], "on_the_method": {"known_error": "We have no test on bands as narrow as its electrons', whose masses depend strongly on the functional, and whose real carriers often hop as small polarons."}}, "run_times": {"this_property": ["r²SCAN+rVV10 single point with band energies, 6 runs (14 atoms, 3×3×3 k-mesh): from 8 s (bands at 170 k-points) to 37 s (bands at 320 k-points) on 16 vCPUs, summing to 1.8 min.", "BoltzTraP2, band interpolation and Boltzmann transport (14 atoms, 10 bands, 598 irreducible k-points): 12 s on 4 vCPUs (AMD EPYC).", "Together these used 30 vCPU-minutes."]}}